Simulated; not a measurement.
{"reaction": "BMe3 → BMe2 + Me", "what": "Loss of Me from trimethylborane as a radical, in the gas", "ligands": {"Me": "methyl"}, "about": "Each species is calculated as one uncharged molecule in vacuum, in its lowest form found, whatever its form in a real solid, liquid or vapour. Molecules are chosen to fill series, and some have never been made.", "series": ["Loss of Me from MMe3 as a radical, in the gas", "Loss of X from BMe2X as a radical, in the gas", "Loss of X from BX3 as a radical, in the gas", "Loss of Me from BMe2Z as a radical, in the gas", "Loss of Me from BMeZ2 as a radical, in the gas", "Loss of Me from BMeₙ(OH)₃₋ₙ as a radical, in the gas", "Loss of Me from BMeₙF₃₋ₙ as a radical, in the gas", "Loss of Me from BMeₙ(OMe)₃₋ₙ as a radical, in the gas", "Loss of Me from BMeₙ(NH2)₃₋ₙ as a radical, in the gas", "Loss of Me from BMeₙ(NMe2)₃₋ₙ as a radical, in the gas", "Loss of Me from BMeₙCl₃₋ₙ as a radical, in the gas", "Loss of Me from BMeₙH₃₋ₙ as a radical, in the gas", "Loss of Me from BMeₙ as a radical, in the gas"], "method": {"program": "The DFT code, in Gaussian basis sets, with all electrons and scalar relativity (X2C).", "structures": "Shapes, conformers and spins were searched with the learned potential OrbMol-v2. The lowest few of each spin were then relaxed in PBE0-D3(BJ), which also gave the harmonic vibrations. That used x2c-TZVPPall on C and H, and the energies' basis on other atoms.", "energies": "Single points on those structures, each with a search for lower electronic states, in x2c-TZVPPall (quadruple zeta from K on) with added diffuse functions, and with no counterpoise correction. Open shells are unrestricted, and so is a singlet where that lowers it. Each species has the spin that is lowest in ωB97M-V, which is the main method. ωB97M(2) is a double hybrid.", "CCSD(T)": "On restricted Hartree–Fock orbitals, in x2c-TZVPPall, plus MP2's change on going to x2c-QZVPPall with added diffuse functions. Hf to Hg instead have cc-pwCVTZ-PP and cc-pwCVQZ-PP, with core potentials. The valence is correlated, with any shells just under it, and the rest is frozen. It isn't extrapolated to a complete basis.", "thermal_terms": "An ideal gas at 1 bar, of rigid rotors with PBE0-D3(BJ)'s unscaled harmonic vibrations. The entropy of modes under about 100 cm⁻¹ is damped by Grimme's formula. Only one conformer counts, so entropies and free energies of floppy molecules are rough. All the methods share these terms, and the spin–orbit shift.", "charges_and_bond_orders": "Intrinsic charges and spin populations come from the DFT code's own form of intrinsic atomic orbitals, and bond orders are Wiberg–Mayer indices in similar orbitals.", "spin_orbit_coupling": "Only degenerate radicals' first-order lowering is counted, from their PBE0 orbitals, or for a free atom from the DFT code's built-in PBE atom."}, "check_against_measurements": "This reaction counts as unchecked, as the check had too few cases like it. On 36 measured main-group bond enthalpies (nearly all to H, halogens or alkyls, and none of them to Ga or In), ωB97M-V is off by a mean of 10 kJ/mol (3.1%), and passes the marks that were set beforehand.", "check_of_the_search": "Of 139 random reactions that were searched again, with 2.5 times the effort and other random starts, 0 of 263 species and 2 of 32 saddles came out over 4 kJ/mol lower. The largest fall in a barrier was 41 kJ/mol (13%). The reaction enthalpies moved by a mean of 0.1 kJ/mol (0.04%). That leaves out 1 whose repeat hadn't ended.", "products_less_reactants": {"enthalpy_at_298_K_kJ_per_mol": {"ωB97M-V": 439.2, "PBE0-D3(BJ)": 420.7, "r²SCAN-D4": 399.6, "ωB97M(2)": 437.4, "CCSD(T)": 428.7}, "agreement": "The 5 values agree on its sign. They span 40 kJ/mol, or 9% of ωB97M-V's.", "its_parts_kJ_per_mol": {"ωB97M-V electronic energy": 458.1, "spin–orbit shift": 0.0, "PBE0-D3(BJ) zero-point energy": -24.0, "heating to 298 K": 5.2}, "PBE0-D3(BJ)_entropy_at_298_K_J_per_mol_K": 164, "ωB97M-V_Gibbs_energy_at_1_bar_kJ_per_mol": {"298 K": 390, "500 K": 355, "700 K": 320}, "D3(BJ)_dispersion's_part_of_PBE0's_value_kJ_per_mol": 5.9}, "the_broken_bond_in_PBE0-D3(BJ)": {"ligand": "Me", "distances_Å": {"B–C": 1.568}, "bond_order": 1.03, "relaxed_force_constant_N_per_m": 368, "ligand's_intrinsic_charge_e": -0.14, "ligand's_Bader_charge_e": -0.67, "electronic_energy_to_part_the_unrelaxed_fragments_kJ_per_mol": 487, "their_relaxation_afterwards_kJ_per_mol": {"the rest": -7, "the ligand": -40}}, "ceilings_on_the_rate": {"method": "A rough ceiling, as no path was searched: the equilibrium constant, times the rate at which the two products would rejoin if every collision of hard spheres 5 Å across did so, and at most kT/h. A barrier to rejoining, a change of spin or the need to line up makes the real rate lower, perhaps by powers of ten. It's the forward rate alone, in the high-pressure limit, so a small molecule at a reactor's pressure can be far slower, and a surface far faster. The rates aren't checked against measurements, and an error of 10 kJ/mol changes one 8-fold at 300 °C. The methods share their entropies, whose error can be tenfold too, and isn't in the spread.", "200 °C": {"log10_of_the_rate_per_s": {"ωB97M-V": -29.7, "PBE0-D3(BJ)": -27.6, "r²SCAN-D4": -25.3, "ωB97M(2)": -29.5, "CCSD(T)": -28.5}, "spread_across_methods_in_powers_of_ten": 4.4, "in_ωB97M-V": {"set_by": "the products' parting", "ΔH_kJ_per_mol": 440, "log10_of_the_prefactor_of_exp(−ΔH/RT)_per_s": 18.9}}, "300 °C": {"log10_of_the_rate_per_s": {"ωB97M-V": -21.2, "PBE0-D3(BJ)": -19.5, "r²SCAN-D4": -17.6, "ωB97M(2)": -21.0, "CCSD(T)": -20.2}, "spread_across_methods_in_powers_of_ten": 3.6, "in_ωB97M-V": {"set_by": "the products' parting", "ΔH_kJ_per_mol": 440, "log10_of_the_prefactor_of_exp(−ΔH/RT)_per_s": 18.9}}, "400 °C": {"log10_of_the_rate_per_s": {"ωB97M-V": -15.2, "PBE0-D3(BJ)": -13.7, "r²SCAN-D4": -12.1, "ωB97M(2)": -15.0, "CCSD(T)": -14.4}, "spread_across_methods_in_powers_of_ten": 3.1, "in_ωB97M-V": {"set_by": "the products' parting", "ΔH_kJ_per_mol": 440, "log10_of_the_prefactor_of_exp(−ΔH/RT)_per_s": 18.9}}}, "species": [{"species": "BMe3", "name": "trimethylborane", "formula": "C3H9B", "spin": "singlet", "starts_relaxed": {"by the learned potential": 16, "by DFT, until clearly higher": 1}, "in_PBE0-D3(BJ)": {"bonds_to_the_centre": [{"ligand": "Me", "count": 3, "distances_Å": {"B–C": 1.568}, "bond_order": 1.03, "relaxed_force_constant_N_per_m": 368, "ligand's_intrinsic_charge_e": -0.14}], "angles_degrees": {"C–B–C": [120]}, "centre's_charge_e": {"intrinsic": 0.41, "Bader": 2.01}, "dipole_moment_D": 0.0, "highest_filled_level_eV": -8.5, "orbital_gap_eV": 8.29, "zero_point_energy_kJ_per_mol": 295.4, "entropy_at_298_K_J_per_mol_K": 322, "strongest_harmonic_infrared_bands_[cm⁻¹,km/mol]": [[985, 27], [1180, 108], [1324, 262], [3081, 29], [3124, 89]], "atoms_Å": "B 0.000 0.000 0.000; C 1.081 -0.205 -1.118; H 1.787 0.635 -1.079; H 0.628 -0.141 -2.113; H 1.655 -1.131 -1.052; C -0.105 -1.022 1.185; H 0.853 -1.059 1.718; H -0.892 -0.817 1.913; H -0.245 -2.036 0.796; C -0.974 1.227 -0.068; H -1.012 1.754 0.891; H -1.993 0.848 -0.220; H -0.764 1.949 -0.860"}}, {"species": "BMe2", "name": "dimethylboron", "formula": "C2H6B", "spin": "doublet", "⟨S²⟩_in_ωB97M-V": 0.751, "starts_relaxed": {"by the learned potential": 16, "by DFT, until clearly higher": 1}, "in_PBE0-D3(BJ)": {"bonds_to_the_centre": [{"ligand": "Me", "count": 2, "distances_Å": {"B–C": 1.544}, "bond_order": 1.09, "relaxed_force_constant_N_per_m": 382, "ligand's_intrinsic_charge_e": -0.12}], "angles_degrees": {"C–B–C": [129]}, "centre's_charge_e": {"intrinsic": 0.25, "Bader": 1.37}, "centre's_intrinsic_spin_population": 0.91, "dipole_moment_D": 1.06, "highest_filled_level_eV": -4.94, "orbital_gap_eV": 4.09, "zero_point_energy_kJ_per_mol": 193.3, "entropy_at_298_K_J_per_mol_K": 291, "strongest_harmonic_infrared_bands_[cm⁻¹,km/mol]": [[1009, 20], [1174, 29], [1328, 125], [1450, 16], [3056, 39]], "atoms_Å": "B 0.000 0.000 0.000; C -0.591 -1.391 -0.316; H -1.678 -1.278 -0.183; H -0.285 -2.186 0.365; H -0.435 -1.714 -1.353; C 0.295 1.178 -0.953; H -0.325 1.179 -1.859; H 1.333 1.023 -1.287; H 0.269 2.165 -0.491"}}, {"species": "Me", "name": "methyl radical", "formula": "CH3", "smiles": "[CH3]", "spin": "doublet", "⟨S²⟩_in_ωB97M-V": 0.753}], "run_times": ["search over shapes, conformers and spins, with the learned potential OrbMol-v2, 3 runs (4 to 13 atoms): 14 to 27 s each on 4 vCPUs (AMD EPYC).", "PBE0-D3(BJ) relaxations and vibrations, in the DFT code, 3 runs (4 to 13 atoms): 14 to 55 s each on 4 vCPUs (AMD EPYC, Intel Xeon).", "single points in four functionals, with PBE0's charges and bond orders, in the DFT code, 3 runs (4 to 13 atoms): 15 to 56 s each on 4 vCPUs (AMD EPYC).", "CCSD(T) in a triple-zeta basis, and MP2 in a quadruple-zeta one, in the DFT code, 2 runs (9 to 13 atoms): 21 to 32 s each on 8 vCPUs (AMD EPYC).", "CCSD(T) in a triple-zeta basis, and MP2 in a quadruple-zeta one, in the DFT code (4 atoms): 4 s on 4 vCPUs (AMD EPYC).", "PBE0-D3(BJ) single points of the two unrelaxed fragments, in the DFT code (9 atoms): 8 s on 4 vCPUs (AMD EPYC)."]}